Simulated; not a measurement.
{"formula": "DyCoGa", "space_group": "Pnma", "property": "magnetic moments under pressure", "method": {"name": "r²SCAN, from cells of slightly less and more volume with the shape and atoms relaxed, at 0 K", "program": "our DFT code", "known_error": "In our tests of r²SCAN on three strongly magnetic metals, the net moment's fall with pressure was within 12% of the measured one in two of them, but three times too small in YFe₂, and in 29 crystals whose d ln m/d ln V was 1 or more, another meta-GGA found no magnetic order in half, and typically differed by a factor of two in the rest; none of those tests used our PAW files with 4f in the core."}, "notes": ["The remaining notes are on the crystal's structure and ground state.", "Dy is calculated as trivalent, with its 4f electrons held in the core, so their moment and levels are left out. Its PAW file is pslibrary's, regenerated with an added f projector that was set by agreement with VASP.", "r²SCAN puts the magnetic metals Cr, Fe and Co too low in energy beside many of their compounds, so one that has been made can seem unstable, most of all where that element is among its competing phases.", "r²SCAN can give a metal moments that are too large, or that the real one lacks, and can choose the wrong order."], "caution": "The crystal's structure or ground state is in some doubt; see the notes after the results.", "values": {"log_moment_slope_with_log_volume": 1.57, "hydrostatic_bulk_modulus_GPa": 81.2}, "structure": {"cell": {"a": 7.194, "b": 4.414, "c": 6.764}, "sites": [["Dy", "4c", 0.023, 0.25, 0.194], ["Co", "4c", 0.3472, 0.25, 0.9305], ["Ga", "4c", 0.1935, 0.25, 0.6064]], "relaxed_in": "r²SCAN", "starting_structure": "a calculated one from the Materials Project"}, "ground_state": {"method": "r²SCAN", "program": "our DFT code", "energy_above_hull_meV_per_atom": 25, "magnetic_order_without_4f_moments": "antiferromagnetic"}, "notes_on_the_results": {"notes": ["With 2% less and more volume (steps of 0.02 in ln V), and the shape and atoms relaxed, in the same magnetic order, the pressure changes by +1.69 and −1.56 GPa, which is a bulk modulus of 81.2 GPa. Each 1% of volume changes a by 0.34%, b by 0.23% and c by 0.43%.", "The integral of the spin density's size, which is 0.62 μB per atom, changes by −3.32% when squeezed and by +2.98% when stretched, so d ln m/d ln V is 1.57.", "The remaining notes are on the crystal's structure and ground state.", "Learned potentials relaxed some other structures of this formula and put them higher, and DFT didn't calculate them, so one may still be lower."]}, "run_times": {"this_property": ["Our DFT code, r²SCAN relaxation in a fixed cell, 6 runs (12 atoms, 400 k-points, spin-polarised): from 48 s (2 steps) to 92 s (4 steps) on 16 vCPUs (AMD EPYC), summing to 6.8 min."]}}